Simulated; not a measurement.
{"formula": "K2Cu2(SO4)3", "space_group": "P2_12_12_1", "property": "refractive index and optical absorption", "method": {"name": "r²SCAN by independent particles, moved to HSE06's gap, without excitons, local fields, phonons or spin–orbit coupling", "program": "dft", "known_error": "We have no test on magnets, and in our tests on 54 other crystals with direct gaps over 1.2 eV, it missed the refractive index measured below the gap by 3% on average."}, "notes": ["The onsets share the error of HSE06's gap. In our tests on nine magnetic oxides of copper, HSE06's gap was always wider than the measured one, by 1.4 eV on average.", "Coordinates of k are in the reciprocal axes of the conventional cell.", "The remaining notes are on the crystal's structure and ground state.", "r²SCAN can choose the wrong magnetic order, or give one to a crystal that really has none."], "caution": "Some of these results are doubtful; see the notes after them.", "structure": {"cell": {"a": 4.802, "b": 11.906, "c": 18.827}, "sites": [["K", "4a", 0.1801, 0.1289, 0.4088], ["K", "4a", 0.1942, 0.1689, 0.8162], ["Cu", "4a", 0.2431, 0.1138, 0.0529], ["Cu", "4a", 0.2438, 0.485, 0.3425], ["S", "4a", 0.2089, 0.3792, 0.0471], ["S", "4a", 0.2339, 0.1401, 0.5995], ["S", "4a", 0.2454, 0.1176, 0.2184], ["O", "4a", 0.0342, 0.3599, 0.3788], ["O", "4a", 0.0474, 0.3915, 0.802], ["O", "4a", 0.0642, 0.1144, 0.6643], ["O", "4a", 0.0815, 0.0861, 0.1504], ["O", "4a", 0.1052, 0.8759, 0.4564], ["O", "4a", 0.1657, 0.0377, 0.2729], ["O", "4a", 0.1687, 0.2495, 0.5703], ["O", "4a", 0.1913, 0.7299, 0.5776], ["O", "4a", 0.1829, 0.051, 0.5455], ["O", "4a", 0.1903, 0.6067, 0.4737], ["O", "4a", 0.1886, 0.2334, 0.2365], ["O", "4a", 0.2023, 0.5318, 0.5951]], "relaxed_in": "r²SCAN", "starting_structure": "a measured one from the Crystallography Open Database"}, "values": {"refractive_index_at_long_wavelengths": 1.6, "electronic_permittivity": 2.56, "refractive_index_at_589_nm": 1.62, "refractive_index_at_589_nm_by_polarisation": {"along a": 1.63, "along b": 1.65, "along c": 1.59}, "birefringence_at_long_wavelengths": 0.052, "birefringence_at_589_nm": 0.06, "abbe_number": 37, "onset_of_direct_absorption_at_1_per_μm_eV": 3.81, "onset_above_band_gap_eV": 0.22, "onset_of_direct_absorption_at_10_per_μm_eV": 4.68, "direct_absorption_at_589_nm_per_μm": 0, "efficiency_of_an_ideal_solar_cell_0.5_μm_thick_by_direct_absorption_percent": 0.2}, "ground_state": {"method": "r²SCAN", "program": "dft", "energy_above_hull_meV_per_atom": 0, "magnetic_order": "ferrimagnetic"}, "notes_on_the_results": {"notes": ["Every transition is moved up by 2.64 eV, which makes the least direct gap 3.81 eV, as in HSE06. The band gap in HSE06 is 3.59 eV, and without a phonon or the flip of a spin nothing is absorbed between the two.", "The transition across r²SCAN's least direct gap, at the zone-boundary point k = (0.5, 0, 0), is weak: its Kane energy 2|p|²/m is 0.02 eV, as a mean over polarisations (0.03 along a, 0.00 along b and 0.01 along c). Several states lie at each end, and the Kane energy is summed over those at one end. No transition at that point up to 3.0 eV higher has a mean Kane energy of 1 eV.", "Some polarisation reaches 1 per μm at 3.81 eV, and each has done so by 4.13 eV. But they don't all reach it at once until 4.41 eV. By axis, it is first reached at 3.81 eV along a, 4.13 eV along b and 3.81 eV along c.", "Up to 11 eV, the mean ε₂, smoothed by 0.1 eV, has peaks of 1.3 at 5.3 eV, 0.65 at 7.1 eV and 0.38 at 8.4 eV.", "The shift exceeds the gap that it corrects, so the strength of the absorption near the edge is uncertain. Where that absorption is strong, the index is uncertain too, even at long wavelengths. In a magnet one shift for all transitions is crude, and those within an ion's own shell, which colour many such crystals, are missing.", "The remaining notes are on the crystal's structure and ground state.", "Its opposed Cu moments are equal, as in an antiferromagnet, and it counts as ferrimagnetic only because no symmetry relates their sites.", "Without a U, the gap in r²SCAN of a compound with moments on an open d shell can be several times too narrow."]}, "run_times": {"this_property": ["HSE06 single point with band energies (76 atoms, 6 k-points, bands at 1 k-point, spin-polarised): 3.5 min on 32 vCPUs (Intel Xeon).", "r²SCAN single point with independent-particle optics (76 atoms, 42 k-points, 520 bands, k·p interpolation between the k-points, spin-polarised): 11 min on 16 vCPUs (Intel Xeon).", "r²SCAN single point with independent-particle optics (76 atoms, 42 k-points, 1 k-point for the optics, 96 empty bands, spin-polarised): 12 min on 16 vCPUs (Intel Xeon).", "Together these used 8.0 vCPU-hours."]}}